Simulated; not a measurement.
{"material": "amorphous SiO₂/largely crystalline HfO₂ with an oxide layer of 75% Ca and 25% Zr", "family": "dipole layers between amorphous silica and largely crystalline hafnia", "design": {"dopant": "Ca", "codopant": "Zr", "share": 25}, "added_cations_1e14_per_cm2": {"Ca": 5.44, "Zr": 1.81}, "method": "Learned potentials made this structure. NEP89 quenched the two films, and PET-MAD relaxed them, and then, with every mass set to 25 u, melted the middle of the stack at 5000 K, held it at 3200 K for 4.5 ps, cooled it to 1400 K in 9 ps and then to 100 K, and relaxed it. r²SCAN at 500 eV (PAW, Γ point, dipole correction) then relaxed it for up to 12 steps, towards 0.12 eV/Å. Atoms tagged 0 stayed where the potentials put them, and those tagged 2 moved as one body. The undoped stacks' and crystalline oxides' values were calculated beforehand in the DFT code, with the same PAW files. A threshold shift is the vacuum step of a blank, which is the same stack with a layer of HfO₂, less this stack's.", "check_against_measurements": "This method missed its check: for six elements, differences between mean shifts were 0.32 V off, where 0.25 was allowed and predicting no change gives 0.44. That supports a large change's direction, and not its size. The other quantities are unchecked. No measured shift was compared for Ca. No measured shift was compared for Zr.", "limits": "There is no silicon channel, gate metal or fixed charge, and the layer was put at the interface by hand. The potentials have no explicit long-range electrostatics. PET-MAD's energies favour large dipoles more than r²SCAN's do, so it probably exaggerates differences between layers. The slab's free faces can set its gap. The melt's height is fixed by an assumed volume for each oxide, which the added thickness mostly repeats.", "note": "This is one small glass. Its step scatters from glass to glass by 0.6 to 1.2 V, depending on the layer, so only the mean of many is a prediction. A state's shares are as the DFT code divides it among the atoms, and another division would give other shares.", "zero_of_the_shifts": "The blank only adds HfO₂ to HfO₂, which should shift nothing, yet its vacuum step lies 0.26 ± 0.05 V from that of the stack with no layer, for an unknown cause. So the zero of these shifts is unsure by about that much, and those from the blank were mostly more negative than the measured ones.", "threshold_shift_of_all_cells_V": {"mean": -0.646, "standard_error": 0.07, "cells": 127, "mean_from_the_stack_with_no_layer": -0.382}, "r2SCAN": {"vacuum_step_hafnia_less_silica_eV": -1.283, "slab_gap_eV": 4.448, "highest_filled_state_shares": {"O": 0.94, "Si": 0.05, "Hf": 0.0, "Ca": 0.01, "Zr": 0.0}, "lowest_empty_state_shares": {"O": 0.39, "Si": 0.0, "Hf": 0.6, "Ca": 0.0, "Zr": 0.0}, "threshold_shift_V": 0.399, "largest_force_left_eV_per_angstrom": 0.931, "dopants": {"Ca": {"effective_coordination_number": 5.02, "oxygen_bond_angstrom": 2.306, "share_of_its_oxygens_on_Si": 0.35, "share_of_its_oxygens_on_Hf": 0.65}, "Zr": {"effective_coordination_number": 4.79, "oxygen_bond_angstrom": 2.042, "share_of_its_oxygens_on_Si": 0.5, "share_of_its_oxygens_on_Hf": 0.4}}, "Si_O_Si_bridges": 43, "oxygens_on_one_Si": 10, "O_O_bonds": 0}, "structure_from_the_learned_potentials": {"cell_angstrom": [10.5, 10.5, 29.0], "elements": "O Si O O O O Si O O O Si O O Si O O Si Si Si O O Si O O O Si Si O Si O O O Si O O Si Si O O Si O Si O Si O O O O Si Si O O Si O O Si O O Si O O O O O O O Si O O O Si O O O Hf O O O O O Hf O O Hf O O Hf O O O Hf O O O Hf O O O Hf O Hf O O O O O O O O O O O Hf O O Hf Hf Hf O O Hf O O Hf Hf Hf Hf Hf Hf Hf O O O Hf Hf Hf O O O O O O Hf O Ca O Zr Ca Ca O O O O O Ca Ca O Ca O O O Zr", "tags": "010010001011001101110100101100110100100110001000000100100001011101101111112212221112112212212112212111222112122222112122222121222111111121111212111111111111111111", "positions_angstrom": [[7.891, 5.193, 6.523], [9.489, 1.796, 10.426], [6.822, 0.282, 8.253], [1.609, 0.13, 8.204], [1.694, 1.538, 10.491], [0.536, 1.276, 6.082], [8.693, 3.921, 7.187], [8.406, 7.182, 8.225], [3.204, 9.667, 11.761], [0.491, 7.145, 8.117], [10.227, 4.622, 9.746], [7.889, 1.871, 10.088], [2.058, 3.404, 5.573], [9.74, 7.282, 9.163], [1.342, 5.038, 9.359], [7.044, 8.794, 10.035], [4.563, 2.6, 8.462], [2.3, 8.282, 11.725], [4.189, 4.161, 11.007], [9.768, 6.102, 10.286], [5.439, 8.671, 7.956], [9.861, 9.379, 11.38], [3.94, 5.146, 5.435], [1.858, 6.798, 5.844], [3.95, 5.437, 10.044], [4.308, 0.776, 6.133], [6.588, 5.45, 12.531], [0.764, 8.848, 12.021], [6.03, 9.64, 9.107], [7.02, 7.79, 6.05], [4.951, 1.005, 12.501], [4.198, 3.117, 14.485], [7.302, 1.797, 8.519], [9.818, 8.732, 9.887], [4.41, 7.724, 5.689], [0.564, 7.515, 6.521], [7.106, 8.299, 11.564], [9.622, 7.086, 5.893], [4.414, 2.258, 5.384], [2.979, 4.08, 15.044], [9.713, 0.526, 11.451], [1.221, 1.483, 9.006], [6.127, 2.892, 8.56], [3.434, 6.524, 6.171], [7.044, 6.694, 11.597], [3.928, 3.719, 7.507], [5.436, 10.142, 5.776], [4.317, 1.161, 7.725], [8.194, 6.815, 6.644], [3.628, 3.622, 5.918], [8.135, 2.38, 7.235], [2.862, 7.512, 13.03], [0.884, 2.815, 6.502], [3.536, 6.479, 7.78], [10.076, 1.418, 8.988], [1.424, 10.497, 6.582], [8.848, 4.271, 8.748], [2.868, 0.084, 5.845], [5.616, 8.594, 6.34], [10.048, 3.352, 10.82], [0.703, 9.109, 6.263], [5.65, 6.089, 13.684], [3.142, 3.973, 12.156], [5.003, 10.322, 10.119], [10.112, 3.799, 6.414], [4.117, 2.822, 10.016], [2.696, 6.123, 9.28], [1.507, 2.741, 8.019], [5.782, 8.95, 12.31], [8.536, 8.808, 12.18], [4.766, 10.136, 11.717], [2.356, 7.438, 10.288], [8.323, 6.107, 17.755], [3.085, 8.619, 15.836], [10.004, 0.538, 22.086], [8.257, 9.922, 21.799], [10.0, 0.938, 19.817], [6.505, 9.6, 23.611], [8.255, 7.198, 21.607], [8.252, 1.948, 21.6], [8.712, 1.631, 15.793], [4.438, 0.39, 17.628], [1.46, 3.758, 14.5], [4.753, 8.452, 23.188], [3.261, 2.994, 19.395], [6.436, 4.219, 16.047], [1.253, 8.454, 23.192], [1.253, 4.675, 21.802], [0.937, 8.551, 17.552], [4.753, 9.922, 21.796], [8.253, 3.199, 23.186], [6.238, 8.385, 18.979], [8.254, 4.673, 21.799], [6.686, 1.385, 15.454], [8.16, 7.502, 19.266], [3.005, 1.907, 23.555], [3.008, 7.158, 23.564], [3.132, 5.716, 15.167], [6.504, 5.787, 22.09], [3.107, 8.361, 18.998], [9.937, 9.957, 17.893], [0.896, 3.571, 18.681], [4.751, 4.674, 21.8], [6.5, 7.159, 23.559], [6.503, 1.907, 23.553], [9.836, 0.064, 15.925], [3.231, 3.594, 16.642], [4.75, 7.199, 21.604], [9.972, 8.591, 19.637], [4.751, 1.948, 21.599], [10.0, 1.906, 23.558], [1.253, 9.923, 21.799], [3.003, 0.538, 22.084], [1.25, 7.201, 21.609], [5.849, 7.925, 15.627], [8.172, 1.843, 19.491], [8.255, 8.451, 23.19], [1.109, 7.369, 19.374], [3.002, 9.6, 23.612], [1.25, 1.95, 21.602], [4.752, 3.199, 23.185], [10.005, 9.598, 23.615], [10.001, 7.156, 23.568], [9.891, 4.8, 18.004], [10.003, 5.789, 22.093], [1.439, 1.833, 19.467], [1.252, 3.201, 23.188], [6.505, 0.536, 22.084], [3.002, 5.789, 22.092], [5.327, 2.7, 16.189], [1.227, 5.948, 17.745], [2.966, 0.537, 19.993], [6.547, 6.092, 20.017], [4.689, 1.484, 19.385], [4.769, 7.163, 19.495], [2.813, 4.668, 18.357], [6.503, 4.347, 23.613], [8.308, 0.94, 17.757], [10.047, 5.996, 19.805], [6.504, 0.782, 19.991], [9.594, 3.466, 16.296], [10.003, 4.346, 23.615], [2.786, 9.648, 17.505], [3.001, 4.347, 23.615], [7.426, 6.241, 15.399], [9.83, 5.928, 15.112], [4.283, 7.322, 14.571], [6.44, 9.61, 17.016], [2.741, 1.864, 12.332], [2.804, 5.987, 19.992], [5.775, 2.683, 18.214], [8.949, 2.373, 13.952], [8.418, 8.718, 17.63], [5.763, 4.295, 11.668], [1.194, 7.166, 15.684], [6.646, 2.444, 13.069], [7.839, 4.733, 13.29], [6.583, 4.728, 18.27], [4.532, 5.739, 18.109], [1.356, 0.609, 17.867], [8.524, 3.663, 18.969], [9.938, 4.144, 14.349]]}, "structure_after_r2SCAN": {"cell_angstrom": [10.5, 10.5, 29.0], "elements": "O Si O O O O Si O O O Si O O Si O O Si Si Si O O Si O O O Si Si O Si O O O Si O O Si Si O O Si O Si O Si O O O O Si Si O O Si O O Si O O Si O O O O O O O Si O O O Si O O O Hf O O O O O Hf O O Hf O O Hf O O O Hf O O O Hf O O O Hf O Hf O O O O O O O O O O O Hf O O Hf Hf Hf O O Hf O O Hf Hf Hf Hf Hf Hf Hf O O O Hf Hf Hf O O O O O O Hf O Ca O Zr Ca Ca O O O O O Ca Ca O Ca O O O Zr", "tags": "010010001011001101110100101100110100100110001000000100100001011101101111112212221112112212212112212111222112122222112122222121222111111121111212111111111111111111", "positions_angstrom": [[7.891, 5.193, 6.523], [9.546, 1.788, 10.4], [6.822, 0.282, 8.253], [1.609, 0.13, 8.204], [1.503, 1.525, 10.524], [0.536, 1.276, 6.082], [8.693, 3.921, 7.187], [8.406, 7.182, 8.225], [3.141, 9.514, 11.705], [0.491, 7.145, 8.117], [10.181, 4.627, 9.756], [7.895, 1.87, 10.091], [2.058, 3.404, 5.573], [9.74, 7.282, 9.163], [1.26, 5.016, 9.298], [6.92, 8.64, 10.048], [4.563, 2.6, 8.462], [2.163, 8.195, 11.63], [3.974, 4.118, 10.958], [9.742, 6.116, 10.296], [5.439, 8.671, 7.956], [9.78, 9.368, 11.341], [3.94, 5.146, 5.435], [1.858, 6.798, 5.844], [3.782, 5.4, 10.015], [4.308, 0.776, 6.133], [6.214, 5.338, 12.646], [0.678, 8.833, 11.957], [6.03, 9.64, 9.107], [7.02, 7.79, 6.05], [4.745, 0.96, 12.449], [2.77, 2.309, 14.46], [7.302, 1.797, 8.519], [9.753, 8.754, 9.837], [4.41, 7.724, 5.689], [0.564, 7.515, 6.521], [7.011, 8.233, 11.618], [9.622, 7.086, 5.893], [4.414, 2.258, 5.384], [1.692, 3.398, 15.04], [9.652, 0.511, 11.422], [1.221, 1.483, 9.006], [6.127, 2.892, 8.56], [3.434, 6.524, 6.171], [6.911, 6.646, 11.925], [3.928, 3.719, 7.507], [5.436, 10.142, 5.776], [4.317, 1.161, 7.725], [8.194, 6.815, 6.644], [3.628, 3.622, 5.918], [8.135, 2.38, 7.235], [2.602, 7.269, 12.85], [0.884, 2.815, 6.502], [3.536, 6.479, 7.78], [10.056, 1.425, 8.931], [1.424, 10.497, 6.582], [8.848, 4.271, 8.748], [2.868, 0.084, 5.845], [5.616, 8.594, 6.34], [9.996, 3.351, 10.811], [0.703, 9.109, 6.263], [5.142, 5.804, 13.75], [2.971, 3.886, 12.123], [5.011, 10.329, 10.129], [10.112, 3.799, 6.414], [4.035, 2.764, 9.984], [2.59, 6.119, 9.208], [1.507, 2.741, 8.019], [5.753, 8.994, 12.328], [8.465, 8.791, 12.124], [4.668, 10.056, 11.709], [2.234, 7.444, 10.164], [6.914, 5.189, 17.857], [1.836, 7.729, 15.782], [8.644, -0.358, 22.002], [6.896, 9.026, 21.715], [8.682, 0.037, 19.779], [5.144, 8.704, 23.527], [6.895, 6.302, 21.523], [6.892, 1.052, 21.516], [7.452, 0.671, 15.642], [3.096, -0.592, 17.646], [0.206, 3.243, 14.38], [3.393, 7.556, 23.104], [1.889, 2.1, 19.369], [5.292, 3.468, 15.907], [-0.107, 7.558, 23.108], [-0.108, 3.779, 21.718], [-0.369, 7.635, 17.479], [3.393, 9.026, 21.712], [6.893, 2.303, 23.102], [4.963, 7.546, 19.035], [6.894, 3.777, 21.715], [5.457, 0.469, 15.536], [6.813, 6.602, 19.269], [1.644, 1.011, 23.471], [1.648, 6.262, 23.48], [2.023, 4.996, 14.996], [5.143, 4.891, 22.006], [1.766, 7.479, 18.949], [8.604, 9.002, 17.766], [-0.451, 2.7, 18.611], [3.391, 3.778, 21.716], [5.14, 6.263, 23.475], [5.142, 1.011, 23.469], [8.502, -0.945, 15.773], [1.817, 2.926, 16.59], [3.39, 6.303, 21.52], [8.616, 7.723, 19.544], [3.391, 1.052, 21.515], [8.64, 1.01, 23.474], [-0.107, 9.027, 21.715], [1.643, -0.358, 22.0], [-0.11, 6.305, 21.525], [4.596, 7.247, 15.884], [6.903, 0.953, 19.403], [6.895, 7.555, 23.106], [-0.227, 6.485, 19.342], [1.642, 8.704, 23.528], [-0.11, 1.054, 21.518], [3.392, 2.303, 23.101], [8.645, 8.702, 23.531], [8.641, 6.26, 23.484], [8.576, 3.953, 17.848], [8.643, 4.893, 22.009], [0.07, 0.946, 19.374], [-0.108, 2.305, 23.104], [5.145, -0.36, 22.0], [1.642, 4.893, 22.008], [4.189, 1.954, 15.933], [-0.029, 5.086, 17.778], [1.61, -0.344, 19.906], [5.172, 5.186, 19.959], [3.322, 0.629, 19.27], [3.443, 6.319, 19.425], [1.485, 3.79, 18.377], [5.142, 3.451, 23.529], [7.078, 0.016, 17.669], [8.722, 5.119, 19.746], [5.164, -0.019, 19.862], [8.346, 2.407, 16.322], [8.642, 3.45, 23.531], [1.458, 8.761, 17.451], [1.641, 3.451, 23.531], [6.41, 5.891, 15.779], [8.646, 4.92, 15.83], [3.29, 6.597, 14.624], [5.177, 8.964, 17.168], [2.583, 1.745, 12.33], [1.495, 5.13, 19.957], [4.273, 1.825, 17.957], [7.838, 1.645, 13.883], [7.098, 7.728, 17.474], [5.546, 4.302, 11.526], [0.082, 6.221, 15.781], [6.533, 2.252, 12.12], [7.386, 4.382, 13.315], [5.215, 3.814, 18.22], [3.196, 4.899, 18.051], [-0.001, -0.293, 17.775], [7.174, 2.748, 18.842], [8.702, 3.374, 14.539]]}, "run_times": ["melt and quench of 2 cells with the learned potential PET-MAD, 64 runs (162 atoms): 1,955 to 5,903 s each on 4 vCPUs (AMD EPYC, Intel Xeon).", "r²SCAN relaxation, 127 runs (162 atoms): 81 to 926 s each on 16 vCPUs (AMD EPYC, Intel Xeon).", "HSE06 single point, 4 runs (162 atoms): 489 to 983 s each on 16 vCPUs (AMD EPYC, Intel Xeon)."]}